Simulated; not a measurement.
{"formula": "BaGa2Se2S2", "space_group": "Cccm", "property": "Seebeck coefficient against doping and temperature", "of": {"carriers": "holes"}, "method": {"name": "Boltzmann equation at a constant relaxation time, on r²SCAN's bands with spin–orbit coupling and without rVV10", "program": "The DFT code and BoltzTraP2 26.3.1", "known_error": "In our only tests with gaps over 1 eV in r²SCAN, on three oxides and TiCoSb, whose gaps reach 2.2 eV, it fell short of all 14 measured coefficients, typically by a third. Our checks add no k-points between the lines that a note describes, so a value can occasionally be off by several times what they show, above all where many bands cross near an edge, as in a supercell."}, "notes": ["Each mass is that of one parabolic band with as many holes and the same conductivity or Seebeck coefficient.", "The values without an axis are for grains of all orientations side by side.", "While one sign of carrier conducts, the coefficient depends on how the relaxation time changes with energy, and not on its length. The second set of values has scattering in proportion to the density of states, which in doped crystals missed measurements by more, nearly always falling short, and sometimes had the wrong sign.", "The highest power factor is sought among the dopings of 10¹⁷ to 10²¹ per cm³ that give the coefficient the carriers' own sign, and leave the Fermi level within 0.5 eV of the gap.", "Doping only moves the Fermi level in the static crystal's bands, which is crude at 10²¹ per cm³. Phonon drag and polarons are left out, and whether the crystal can be so doped or so heated isn't calculated.", "The remaining notes are on the crystal's structure and ground state.", "The gap in r²SCAN+rVV10 is typically 20 to 30% too narrow, by our tests."], "values": {"net_doping_per_cm3": [1e+18, 1e+19, 1e+20, 1e+21], "seebeck_coefficient_microvolt_per_K": {"300 K": [523, 328, 152, 35], "600 K": [620, 422, 231, 76], "900 K": [674, 476, 282, 111]}, "seebeck_coefficient_with_scattering_by_density_of_states_microvolt_per_K": {"300 K": [459, 265, 99, 8], "600 K": [558, 361, 174, 25], "900 K": [613, 415, 221, 49]}, "seebeck_coefficient_by_axis_microvolt_per_K": {"a": {"300 K": [533, 338, 162, 44], "600 K": [635, 437, 246, 88], "900 K": [691, 493, 298, 125]}, "b": {"300 K": [521, 325, 149, 26], "600 K": [612, 414, 222, 57], "900 K": [660, 462, 266, 86]}, "c": {"300 K": [502, 307, 131, 101], "600 K": [633, 437, 257, 191], "900 K": [758, 561, 373, 222]}}, "conductivity_over_relaxation_time_1e18_per_ohm_m_s": {"300 K": [0.033, 0.33, 3.1, 22], "600 K": [0.028, 0.28, 2.7, 20], "900 K": [0.024, 0.24, 2.3, 18]}, "conductivity_over_relaxation_time_by_axis_1e18_per_ohm_m_s": {"a": {"300 K": [0.026, 0.26, 2.5, 22], "600 K": [0.024, 0.24, 2.4, 21], "900 K": [0.022, 0.22, 2.2, 18]}, "b": {"300 K": [0.07, 0.69, 6.4, 40], "600 K": [0.057, 0.57, 5.4, 36], "900 K": [0.045, 0.45, 4.3, 30]}, "c": {"300 K": [0.0045, 0.044, 0.37, 2.3], "600 K": [0.0034, 0.034, 0.32, 3.6], "900 K": [0.0036, 0.036, 0.36, 4.4]}}, "fermi_level_below_the_valence_band_top_eV": {"300 K": [-0.09, -0.03, 0.05, 0.23], "600 K": [-0.24, -0.12, 0.01, 0.22], "900 K": [-0.42, -0.25, -0.06, 0.18]}, "conductivity_mass_in_electron_masses": {"300 K": [0.84, 0.85, 0.91, 1.3], "600 K": [1.0, 1.0, 1.0, 1.4], "900 K": [1.2, 1.2, 1.2, 1.6]}, "seebeck_mass_in_electron_masses": {"300 K": [1.3, 1.3, 1.3, 1.2], "600 K": [1.3, 1.3, 1.3, 1.3], "900 K": [1.4, 1.4, 1.4, 1.4]}, "highest_power_factor_over_relaxation_time_1e10_W_per_m_K2_s": {"300 K": 7.2, "600 K": 17, "900 K": 25}, "doping_at_that_power_factor_per_cm3": {"300 K": 1e+20, "600 K": 3e+20, "900 K": 4e+20}, "seebeck_coefficient_at_that_power_factor_microvolt_per_K": {"300 K": 130, "600 K": 158, "900 K": 167}, "gap_of_these_bands_eV": 2.5}, "structure": {"cell": {"a": 6.145, "b": 11.006, "c": 11.214}, "sites": [["Ba", "4a", 0, 0, 0.25], ["Ga", "8l", 0.0077, 0.2567, 0], ["Se", "8l", 0.2431, 0.9156, 0], ["S", "8k", 0.25, 0.25, 0.1556]], "relaxed_in": "r²SCAN+rVV10", "starting_structure": "a calculated one, made by putting other elements into a structure from the Materials Project or the Crystallography Open Database and relaxing it with the learned potential PET-OMat"}, "ground_state": {"method": "r²SCAN+rVV10", "program": "dft", "energy_above_hull_meV_per_atom": 11, "magnetic_order": "none"}, "notes_on_the_results": {"notes": ["The bands have a gap of 2.50 eV, against a gap of 2.54 eV without spin–orbit coupling.", "Within 0.3 eV of their top, the valence bands have maxima at Γ (one valley), at the zone-boundary point k = (0, 0, 0.5) (one valley, 0.06 eV lower) and at Γ (one valley, 0.28 eV lower). Here k is in the reciprocal axes of the conventional cell. Valleys with a barrier of under 15 meV between them count as one. Where two bands cross, the interpolation can make the crossing look like a valley.", "The sums count the calculated bands' states within 1.2 eV of the band edges, with BoltzTraP2's limit on the Fermi function's argument (fd._FD_XMAX) set to 60. For the second set, our script finds the mean squared velocity at each energy in bins of 0.005 meV, on up to eight randomly shifted k-meshes.", "BoltzTraP2 interpolated the bands from 320 k-points that symmetry leaves distinct, and misses further points near the edges by about 1 meV. The crystal's lattice planes lie up to 11.2 Å apart, so each k-point near a band edge was put on a line of 12 across the zone, at right angles to those planes. As a check, the sums were repeated with lines of half as many, and with a Fourier series that is smoother from one line to the next, each time with other random shifts. That changes the given tables of Seebeck coefficients and conductivities by 3% or less, with a coefficient's size taken as at least 86 μV/K and at most 500."]}, "run_times": {"this_property": ["r²SCAN single point, 2 runs (14 atoms): 13 s (24 k-points) and 26 s (108 k-points) on 4 vCPUs (AMD EPYC).", "r²SCAN single point with band energies (14 atoms, 24 k-points, bands at 50 k-points): 12 s on 16 vCPUs (AMD EPYC).", "r²SCAN single point with band energies (14 atoms, 24 k-points, bands at 8 k-points): 14 s on 4 vCPUs (AMD EPYC).", "r²SCAN+SOC single point with band energies, 3 runs (14 atoms, 24 k-points): from 24 s (bands at 26 k-points) to 60 s (bands at 98 k-points) on 16 vCPUs (AMD EPYC), summing to 2.4 min.", "r²SCAN+SOC single point with band energies (14 atoms, 24 k-points, bands at 174 k-points): 2.8 min on 16 vCPUs (Intel Xeon).", "BoltzTraP2, band interpolation and Boltzmann transport, 3 runs (14 atoms, 13 bands): from 16 s to 20 s (both of those: 320 irreducible k-points) on 4 vCPUs (AMD EPYC), summing to 55 s.", "BoltzTraP2, band interpolation and search for valleys (14 atoms, 13 bands, 152 irreducible k-points): 2 s on 4 vCPUs (Intel Xeon).", "Together these used 94 vCPU-minutes."]}}